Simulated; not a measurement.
{"formula": "Ni2Pd5Cu", "space_group": "I4/mmm", "property": "plasma frequency and Fermi velocity", "method": {"name": "r²SCAN", "program": "The DFT code and BoltzTraP2 26.3.1", "known_error": "In our tests on 28 metals, its plasma frequencies missed the measured ones by 13% in the median and were mostly too high, most of all in the magnets Fe and FeSn, at 1.7 and 2.6 times the measured."}, "notes": ["BoltzTraP2 interpolated the bands from 8041 irreducible k-points. The sums over the Fermi surface are at 300 K, without spin–orbit coupling, averaged over magnetic domains. The plasma frequency is Drude's, unscreened. All electrons are taken to have one mean free path λ, which isn't calculated. Correlations that make electrons heavier are left out.", "These are the figures of the magnetic order that is given, and can change much with that order.", "The remaining notes are on the crystal's structure and ground state.", "r²SCAN can give a metal moments that are too large, or that the real one lacks, and can choose the wrong order."], "caution": "The crystal's structure or ground state is in some doubt; see the notes after the results.", "structure": {"cell": {"a": 6.244, "c": 5.653}, "sites": [["Ni", "4c", 0, 0.5, 0], ["Pd", "2a", 0, 0, 0], ["Pd", "8f", 0.25, 0.25, 0.25], ["Cu", "2b", 0, 0, 0.5]], "relaxed_in": "r²SCAN", "starting_structure": "a calculated one from the Alexandria database"}, "values": {"plasma_frequency_eV": 4.41, "rms_fermi_velocity_1e5_m_per_s": 3.82, "resistivity_times_mean_free_path_1e-16_ohm_m2": 10.7, "lowest_plasma_frequency_eV": 4.02, "highest_plasma_frequency_eV": 5.09, "resistivity_times_mean_free_path_along_best_axis_1e-16_ohm_m2": 7.92, "resistivity_times_mean_free_path_along_worst_axis_1e-16_ohm_m2": 13.1}, "ground_state": {"method": "r²SCAN", "program": "dft", "energy_above_hull_meV_per_atom": 93, "magnetic_order": "antiferromagnetic", "kind_of_order_is_decided_in_this_method": false}, "notes_on_the_results": {"notes": ["The plasma frequency is 4.02 eV in the ab plane and 5.09 along c, with a root mean square of 4.41. On their own k-mesh, these sums have 0.70 states per eV and atom at the Fermi level.", "The resistivity times λ is 13.1 × 10⁻¹⁶ Ω m² in the ab plane and 7.92 along c, with a harmonic mean of 10.7.", "The remaining notes are on the crystal's structure and ground state.", "The magnetic order is undecided, since the lowest states are too close to rank with confidence.", "In its magnetic order, a distortion strains the crystal by up to 0.2%, which is averaged out in the structure that is given."]}, "run_times": {"this_property": ["r²SCAN single point with band energies, 62 runs (16 atoms, 384 k-points, spin-polarised): from 56 s (bands at 231 k-points) to 5.2 min (bands at 214 k-points) on 16 vCPUs, summing to 1.7 h.", "BoltzTraP2, band interpolation and Boltzmann transport, 5 runs (16 atoms, 36 bands): from 6 s (80 irreducible k-points) to 57 s (2,891 irreducible k-points) on 4 vCPUs (Intel Xeon), summing to 94 s.", "BoltzTraP2, band interpolation and Boltzmann transport (16 atoms, 36 bands, 8,041 irreducible k-points): 4.7 min on 32 vCPUs (AMD EPYC).", "Together these used 29 vCPU-hours."]}}